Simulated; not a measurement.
{"series": "Ions by the loss of SiH3 from disilanes, in the gas", "what_changes": "the groups on the silicons", "about": "These values are gathered from the members' own records, and the series may have further members that aren't given here. A pair of members is compared in the methods that have both. The methods disagree on it if two put it in opposite orders, each by more than any stated margin, and it's otherwise too close to tell if one is within that margin. Signs are counted likewise. A percentage is null where the mean size is within the margin. Agreement between methods doesn't show that they're right.", "quantities": [{"quantity": "the threshold at 0 K of dissociative ionisation, in eV", "methods_and_checks": ["A threshold is the least energy that an electron has to bring for the parts at rest, with no barrier or resonance calculated, and a negative one means that the step gives out energy. Single points in PySCF, in a triple-zeta basis with diffuse functions (quadruple zeta for CCSD(T)), on ωB97X-D3(BJ) structures, with a shared spin–orbit shift and, unless the value is vertical, zero-point energy. A member may never have been made. Each ion has the lowest form that any start reached. Other isomers weren't searched for, and may lie lower. The check that follows covers only the members that are marked as within it. On 16 measured thresholds of dissociative ionisation (of halomethanes, three hydrides and three carbonyls), ωB97M-V is off by a mean of 0.25 eV (2.1%), which passes the limit of 3% that was set beforehand, as do its trends."], "members": [{"member": "e⁻ + Si2H6 → SiH3⁺ + SiH3 + 2 e⁻", "ωB97M-V": 11.26, "PBE0-D3(BJ)": 11.38, "r²SCAN-D4": 11.35, "B2GP-PLYP-D3(BJ)": 11.22, "CCSD(T)": 11.32}, {"member": "e⁻ + Si2H5Cl → SiH2Cl⁺ + SiH3 + 2 e⁻", "ωB97M-V": 11.03, "PBE0-D3(BJ)": 11.12, "r²SCAN-D4": 11.04, "B2GP-PLYP-D3(BJ)": 11.02, "CCSD(T)": 11.1}, {"member": "e⁻ + Si2H5(NiPr2) → SiH2(NiPr2)⁺ + SiH3 + 2 e⁻", "ωB97M-V": 9.09, "PBE0-D3(BJ)": 9.11, "r²SCAN-D4": 8.99, "B2GP-PLYP-D3(BJ)": 8.99, "CCSD(T)": 9.09}], "agreement": {"margin": 0.05, "all methods": {"on_each_member's_sign": {"agree": 3, "disagree": 0}, "on_each_pair's_order": {"agree": 3, "disagree": 0}}, "PBE0-D3(BJ) against ωB97M-V": {"on_each_member's_sign": {"agree": 3, "disagree": 0}, "on_each_pair's_order": {"agree": 3, "disagree": 0}, "mean_difference": 0.0767, "mean_absolute_difference_as_percent_of_the_mean_size": 0.7, "mean_absolute_difference_in_changes_between_members_as_percent_of_their_mean_size": 4.6}, "r²SCAN-D4 against ωB97M-V": {"on_each_member's_sign": {"agree": 3, "disagree": 0}, "on_each_pair's_order": {"agree": 3, "disagree": 0}, "mean_difference": 0.0, "mean_absolute_difference_as_percent_of_the_mean_size": 0.6, "mean_absolute_difference_in_changes_between_members_as_percent_of_their_mean_size": 8.8}, "B2GP-PLYP-D3(BJ) against ωB97M-V": {"on_each_member's_sign": {"agree": 3, "disagree": 0}, "on_each_pair's_order": {"agree": 3, "disagree": 0}, "mean_difference": -0.05, "mean_absolute_difference_as_percent_of_the_mean_size": 0.5, "mean_absolute_difference_in_changes_between_members_as_percent_of_their_mean_size": 4.1}, "CCSD(T) against ωB97M-V": {"on_each_member's_sign": {"agree": 3, "disagree": 0}, "on_each_pair's_order": {"agree": 3, "disagree": 0}, "mean_difference": 0.0433, "mean_absolute_difference_as_percent_of_the_mean_size": 0.4, "mean_absolute_difference_in_changes_between_members_as_percent_of_their_mean_size": 3.2}}}, {"quantity": "the threshold at 0 K of dissociative attachment, with the electron on what remains, in eV", "methods_and_checks": ["A threshold is the least energy that an electron has to bring for the parts at rest, with no barrier or resonance calculated, and a negative one means that the step gives out energy. Single points in PySCF, in a triple-zeta basis with diffuse functions (quadruple zeta for CCSD(T)), on ωB97X-D3(BJ) structures, with a shared spin–orbit shift and, unless the value is vertical, zero-point energy. A member may never have been made. Each ion has the lowest form that any start reached. Other isomers weren't searched for, and may lie lower. Thresholds of attachment aren't checked against measurements."], "members": [{"member": "e⁻ + Si2H6 → SiH3⁻ + SiH3", "ωB97M-V": 1.84, "PBE0-D3(BJ)": 1.84, "r²SCAN-D4": 1.74, "B2GP-PLYP-D3(BJ)": 1.96, "CCSD(T)": 1.85}, {"member": "e⁻ + Si2H5Cl → SiH2Cl⁻ + SiH3", "ωB97M-V": 1.36, "PBE0-D3(BJ)": 1.39, "r²SCAN-D4": 1.31, "B2GP-PLYP-D3(BJ)": 1.47, "CCSD(T)": 1.4}, {"member": "e⁻ + Si2H5(NiPr2) → SiH2(NiPr2)⁻ + SiH3", "ωB97M-V": 2.01, "PBE0-D3(BJ)": 2.03, "r²SCAN-D4": 1.92, "B2GP-PLYP-D3(BJ)": 2.11, "CCSD(T)": 2.01}], "agreement": {"margin": 0.05, "all methods": {"on_each_member's_sign": {"agree": 3, "disagree": 0}, "on_each_pair's_order": {"agree": 3, "disagree": 0}}, "PBE0-D3(BJ) against ωB97M-V": {"on_each_member's_sign": {"agree": 3, "disagree": 0}, "on_each_pair's_order": {"agree": 3, "disagree": 0}, "mean_difference": 0.0167, "mean_absolute_difference_as_percent_of_the_mean_size": 1.0, "mean_absolute_difference_in_changes_between_members_as_percent_of_their_mean_size": 4.6}, "r²SCAN-D4 against ωB97M-V": {"on_each_member's_sign": {"agree": 3, "disagree": 0}, "on_each_pair's_order": {"agree": 3, "disagree": 0}, "mean_difference": -0.08, "mean_absolute_difference_as_percent_of_the_mean_size": 4.6, "mean_absolute_difference_in_changes_between_members_as_percent_of_their_mean_size": 7.7}, "B2GP-PLYP-D3(BJ) against ωB97M-V": {"on_each_member's_sign": {"agree": 3, "disagree": 0}, "on_each_pair's_order": {"agree": 3, "disagree": 0}, "mean_difference": 0.11, "mean_absolute_difference_as_percent_of_the_mean_size": 6.3, "mean_absolute_difference_in_changes_between_members_as_percent_of_their_mean_size": 3.1}, "CCSD(T) against ωB97M-V": {"on_each_member's_sign": {"agree": 3, "disagree": 0}, "on_each_pair's_order": {"agree": 3, "disagree": 0}, "mean_difference": 0.0167, "mean_absolute_difference_as_percent_of_the_mean_size": 1.0, "mean_absolute_difference_in_changes_between_members_as_percent_of_their_mean_size": 6.2}}}, {"quantity": "the threshold at 0 K of dissociative attachment, with the electron on what is lost, in eV", "methods_and_checks": ["A threshold is the least energy that an electron has to bring for the parts at rest, with no barrier or resonance calculated, and a negative one means that the step gives out energy. Single points in PySCF, in a triple-zeta basis with diffuse functions (quadruple zeta for CCSD(T)), on ωB97X-D3(BJ) structures, with a shared spin–orbit shift and, unless the value is vertical, zero-point energy. A member may never have been made. Each ion has the lowest form that any start reached. Other isomers weren't searched for, and may lie lower. Thresholds of attachment aren't checked against measurements."], "members": [{"member": "e⁻ + Si2H5Cl → SiH2Cl + SiH3⁻", "ωB97M-V": 1.83, "PBE0-D3(BJ)": 1.83, "r²SCAN-D4": 1.73, "B2GP-PLYP-D3(BJ)": 1.96, "CCSD(T)": 1.87}, {"member": "e⁻ + Si2H5(NiPr2) → SiH2(NiPr2) + SiH3⁻", "ωB97M-V": 1.73, "PBE0-D3(BJ)": 1.71, "r²SCAN-D4": 1.61, "B2GP-PLYP-D3(BJ)": 1.84, "CCSD(T)": 1.76}], "agreement": {"margin": 0.05, "all methods": {"on_each_member's_sign": {"agree": 2, "disagree": 0}, "on_each_pair's_order": {"agree": 1, "disagree": 0}}, "PBE0-D3(BJ) against ωB97M-V": {"on_each_member's_sign": {"agree": 2, "disagree": 0}, "on_each_pair's_order": {"agree": 1, "disagree": 0}, "mean_difference": -0.01, "mean_absolute_difference_as_percent_of_the_mean_size": 0.6, "mean_absolute_difference_in_changes_between_members_as_percent_of_their_mean_size": 20.0}, "r²SCAN-D4 against ωB97M-V": {"on_each_member's_sign": {"agree": 2, "disagree": 0}, "on_each_pair's_order": {"agree": 1, "disagree": 0}, "mean_difference": -0.11, "mean_absolute_difference_as_percent_of_the_mean_size": 6.2, "mean_absolute_difference_in_changes_between_members_as_percent_of_their_mean_size": 20.0}, "B2GP-PLYP-D3(BJ) against ωB97M-V": {"on_each_member's_sign": {"agree": 2, "disagree": 0}, "on_each_pair's_order": {"agree": 1, "disagree": 0}, "mean_difference": 0.12, "mean_absolute_difference_as_percent_of_the_mean_size": 6.7, "mean_absolute_difference_in_changes_between_members_as_percent_of_their_mean_size": 20.0}, "CCSD(T) against ωB97M-V": {"on_each_member's_sign": {"agree": 2, "disagree": 0}, "on_each_pair's_order": {"agree": 1, "disagree": 0}, "mean_difference": 0.035, "mean_absolute_difference_as_percent_of_the_mean_size": 2.0, "mean_absolute_difference_in_changes_between_members_as_percent_of_their_mean_size": 10.0}}}]}